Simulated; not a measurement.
{"film": "amorphous InGaZnO₄", "defect": "one H in an oxygen vacancy", "method": "Plane-wave PAW DFT in VASP 6.6.1, with the potentials In_d, Ga_d_GW, Zn, O and H, at 450 eV, in a periodic amorphous cell of about 72 metal atoms, made self-consistent at the one k-point (¼, ¼, ¼). Each run begins with a rough one in PBEsol, which in a charged cell gives a BRMIX warning, as it starts from neutral atoms. Every run is a single point at a structure that r²SCAN relaxed in our DFT code, in a cell that a learned potential had quenched. A defect's structure is a minimum from a search about one site. It needn't be the lowest there, nor its charge the stable one. The cell has one defect for about 100 O, and a uniform background cancels any charge. Its O are matched to the perfect film's by the least movement, which also names any vacant site, and a distance from the defect is from the nearest of that site and its H. r²SCAN and LAK are meta-GGAs, and HSE06 is a screened hybrid. A quadrupole coupling, as NMR sees it, is C_Q = eQV_zz/h, where V_zz is the largest principal value in size of the electric field gradient at the nucleus, with the atoms at rest and no spin. η is that tensor's asymmetry, from 0 to 1, and near 1 the sign of C_Q means little. Q is 2.85783 for ²H, −25.58 for ¹⁷O, 772 for ¹¹⁵In, 107 for ⁷¹Ga and 122 for ⁶⁷Zn, in mb (Pyykkö, Mol. Phys. 116, 1328, 2018), the last good to 8%. The cores are frozen, so their polarisation is left out. The atoms described are any H, any hydroxyl's O, the nearest metal to any H on metal and, where electrons are trapped, the nearby metal or pair of metals whose spheres gain most s electrons in r²SCAN. Beside an H, those must also match the metals that hold the electrons in our DFT code. If that leaves no O or no metal, the most changed one is added, which is that within 4 Å whose 1s level the defect moves most, up or down. In, Ga and Zn count as bonded to O within 2.65, 2.35 and 2.5 Å, and to H within 2.45, 2.2 and 2.25, and H to O within 1.3.", "film's_making": "The film is modelled by 8 cubic, periodic and stoichiometric cells of 168 atoms, with no surface and no hydrogen of their own. A learned potential cooled each from a melt, at 10 K/ps from 1,900 to 700 K, at no pressure. r²SCAN relaxed the cells to zero pressure, though a cube keeps a shear stress of about 1 GPa, and aged them: it put a vacancy (neutral, and +2) or a proton at each O, or a hydride beside each metal atom, relaxed, undid that and relaxed again, and kept any form that was over 0.04 eV lower with no O–O or metal–metal bond. A wider search can still find lower ones. A sputtered or ALD film isn't made so, and its structure may differ.", "known_errors": "Against PySCF's r²SCAN with all electrons in 11 small molecules, the gradients at In, Ga and Zn were on average 10 to 12% too small with the usual potentials, and 2 to 4% with semicore ones, which free the next s and p shells. With either they were about 4% too small at O, and 3% too large at H. In four cells of amorphous InGaZnO₄, semicore potentials raised In's by 10%, Ga's by 9% and Zn's by 4%. No value here is corrected for that. In five defects' cells with the usual potentials, a cutoff of 600 eV or four k-points moved an element's in r²SCAN by under 1% on average. No larger cell was tried, and no second code has repeated a film.", "lab_check": "Against seven measured couplings of Zn, Ga and O in crystalline oxides and hydroxides, r²SCAN's median miss was 20%, which misses our bar of 15%, LAK's 20% and HSE06's 18%. r²SCAN's were 20 to 26% too small at three Ga, 43% at the one Zn, and up to 17% too large at three O. With semicore potentials, which we tried afterwards, its median miss was 18%. We found none at In or H, or in a film.", "series": "Quadrupole couplings: single H atoms in oxygen vacancies in amorphous InGaZnO₄", "cell": {"name": "cell 4, site 130, from a later search", "atoms_with_no_defect": "In24 Ga24 Zn24 O96", "side_Å": 12.96, "film's_density_g/cm³": 5.84}, "charge": "−1", "hydrogen_is": "H on metal", "metals_about_the_vacant_site_in_the_perfect_film": "Ga2Zn", "atoms_within_4_Å_of_the_defect_or_described_below,_by_their_numbers_in_this_cell,_xyz_in_Å": "the vacant site: -0.07 0.37 -1.60; H 167: 0.00 0.00 0.00; Ga 29: -0.65 -0.27 -2.66; Ga 25: -1.51 0.66 0.15; Ga 47: 1.15 0.99 1.03; Zn 70: 1.67 0.83 -2.32; O 154: -2.12 0.23 -1.59; O 96: -0.37 2.20 0.84; O 118: 2.37 0.27 -0.24; O 133: -1.98 -1.04 0.96; O 159: -0.58 -2.06 -1.98; O 132: 0.65 -0.05 2.48; Zn 57: -1.70 -2.38 -0.49; O 83: -1.44 3.14 -1.76; Zn 61: -0.88 -1.21 2.80; O 120: -1.25 -0.17 -4.57; Ga 38: 2.94 -1.45 0.16; O 143: 2.73 -0.98 -2.88; In 19: 1.37 -2.61 -2.46; O 107: 1.70 1.40 -4.40; Zn 59: -0.09 1.29 -4.97; O 91: -3.07 1.72 0.39; O 94: 2.01 -2.91 -0.39; In 21: -3.26 2.05 -1.80; O 121: 2.39 2.33 1.46; O 165: 2.98 2.37 -1.88; Zn 66: -0.75 3.83 -0.16; Zn 69: -0.31 2.89 2.68", "about_this_form": ["A wider search in r²SCAN has since found a lower form at this site and charge.", "In r²SCAN this form's highest filled level lies over the conduction edge or within 0.3 eV of it, so in a larger cell the band may take its electrons.", "Its H is bonded as at charge +1, and metals nearby trap the two further electrons. Except in Ga-rich films with no In, such forms nearly always lie over their site's form at +1 in HSE06, even with the Fermi level at the conduction edge."], "nuclei": [{"nucleus": "²H of atom 167", "is": "an H on metal", "neighbours_(and_how_many_O_each_metal_has)": "Ga at 1.66 Å (4 O), Ga at 1.83 Å (4 O); nearest O at 2.38 and 2.40 Å", "C_Q_MHz": {"r²SCAN": 0.05, "LAK": 0.052, "HSE06": 0.051}, "η": {"r²SCAN": 0.72, "LAK": 0.71, "HSE06": 0.73}}, {"nucleus": "¹⁷O of atom 96", "is": "the most changed O within 4 Å", "neighbours_(and_how_many_O_each_metal_has)": "Zn at 1.95 Å (4 O), Ga at 1.95 Å (4 O), Zn at 1.97 Å (4 O), Ga at 2.03 Å (4 O)", "from_the_defect_Å": 2.38, "in_the_perfect_film": "Ga at 1.88 Å (4 O), Ga at 1.97 Å (5 O), Zn at 2.05 Å (4 O), Zn at 2.07 Å (4 O)", "moved_from_there_Å": 0.28, "in_the_perfect_film_in_r²SCAN": {"C_Q_MHz": 4.09, "η": 0.31}, "C_Q_MHz": {"r²SCAN": 2.24, "LAK": 2.08, "HSE06": 2.35}, "η": {"r²SCAN": 0.51, "LAK": 0.53, "HSE06": 0.52}}, {"nucleus": "⁷¹Ga of atom 25", "is": "the nearest metal to an H on metal", "neighbours": "O at 1.90, 1.90, 1.94 and 2.03 Å; H at 1.66 Å; nearest metal Ga at 2.82 Å", "from_the_defect_Å": 1.66, "in_the_perfect_film": "O at 1.93, 1.96, 1.96, 1.97 and 1.97 Å; nearest metal Ga at 2.91 Å", "moved_from_there_Å": 0.36, "in_the_perfect_film_in_r²SCAN": {"C_Q_MHz": 16.6, "η": 0.25}, "C_Q_MHz": {"r²SCAN": -22.0, "LAK": -22.2, "HSE06": -22.6}, "η": {"r²SCAN": 0.75, "LAK": 0.74, "HSE06": 0.75}}, {"nucleus": "⁷¹Ga of atom 29", "is": "a metal with a share of the trapped electrons", "neighbours": "O at 1.89, 1.92 and 2.00 Å; nearest metal Zn at 2.60 Å", "from_the_defect_Å": 1.37, "in_the_perfect_film": "O at 1.86, 1.87, 1.87 and 1.93 Å; nearest metal Ga at 2.91 Å", "moved_from_there_Å": 0.7, "s_electrons_gained_in_r²SCAN": 0.14, "in_the_perfect_film_in_r²SCAN": {"C_Q_MHz": 14.6, "η": 0.67}, "C_Q_MHz": {"r²SCAN": -18.4, "LAK": -19.8, "HSE06": -19.9}, "η": {"r²SCAN": 0.39, "LAK": 0.34, "HSE06": 0.35}}, {"nucleus": "⁶⁷Zn of atom 70", "is": "a metal with a share of the trapped electrons", "neighbours": "O at 2.06, 2.16, 2.17 and 2.26 Å; nearest metal Ga at 2.60 Å", "from_the_defect_Å": 1.94, "in_the_perfect_film": "O at 1.95, 2.02, 2.13, 2.16 and 2.18 Å; nearest metal In at 3.16 Å", "moved_from_there_Å": 0.24, "s_electrons_gained_in_r²SCAN": 0.08, "in_the_perfect_film_in_r²SCAN": {"C_Q_MHz": -16.2, "η": 0.64}, "C_Q_MHz": {"r²SCAN": -14.1, "LAK": -15.2, "HSE06": -15.7}, "η": {"r²SCAN": 0.78, "LAK": 0.73, "HSE06": 0.68}}], "other_atoms_within_4_Å": {"columns": "the atom (and its neighbours), its distance from the defect in Å, C_Q in MHz in the perfect film in r²SCAN, the same here in r²SCAN, LAK and HSE06, and η here in r²SCAN", "rows": ["Ga 47 (4 O and 1 H, was 4 O) 1.83 16.3 12.3 12.2 12.7 0.91", "O 154 (InGa2, was InGa3) 2.06 2.05 2.07 1.97 2.15 0.52", "O 118 (InGa2Zn) 2.40 3.16 2.62 2.53 2.75 0.96", "O 133 (Ga2Zn2) 2.43 2.80 2.10 2.07 2.15 0.46", "O 159 (InGaZn) 2.52 4.38 4.55 4.22 4.76 0.33", "O 132 (InGaZn) 2.56 5.63 5.15 4.76 5.36 0.59", "Zn 57 (4 O) 2.96 16.7 18.4 18.9 18.9 0.85", "O 83 (InGaZn) 3.09 4.00 3.92 3.63 4.13 0.41", "Zn 61 (5 O, was 4 O) 3.17 23.4 20.4 20.7 20.9 0.54", "O 120 (In2GaZn) 3.24 -2.89 1.96 1.82 2.02 0.47", "Ga 38 (4 O) 3.28 -11.7 -10.8 -10.9 -11.6 0.35", "O 143 (In2GaZn) 3.36 2.30 2.58 2.39 2.74 0.67", "In 19 (5 O) 3.42 107 143 140 149 0.44", "O 107 (InZn3) 3.47 -2.34 -2.79 -2.72 -2.96 0.53", "Zn 59 (3 O) 3.50 53.4 51.8 52.8 52.3 0.25", "O 91 (In2Ga) 3.54 4.40 4.49 4.22 4.71 0.19", "O 94 (InGaZn) 3.56 5.27 5.30 4.90 5.51 0.09", "In 21 (6 O) 3.61 230 243 241 255 0.46", "O 121 (InGaZn) 3.64 3.32 3.54 3.23 3.74 0.45", "O 165 (InGaZn) 3.65 5.10 4.94 4.49 5.25 0.83", "Zn 66 (4 O) 3.81 23.9 27.5 28.1 27.9 0.17", "Zn 69 (4 O) 3.95 -19.4 16.7 16.9 16.9 0.74"]}, "run_times": ["r²SCAN ground state, with core levels and field gradients, in VASP, 2 runs (168 atoms): 814 to 1,881 s each on 16 vCPUs (Intel Xeon).", "LAK ground state, with core levels and field gradients, in VASP (168 atoms): 1,028 s on 16 vCPUs (AMD EPYC).", "HSE06 ground state, with core levels and field gradients, in VASP (168 atoms): 3,148 s on 16 vCPUs (AMD EPYC)."]}